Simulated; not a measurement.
{"series": "Knocking In, kicked with any ligands of its own, off bare amorphous InGaZnO₄, along the normal, after a modification (O replaced by 2 F)", "what_changes": "the coverage, and with it the site", "about": "These values are gathered from the members' own records, and the series may have further members that aren't given here. A pair of members is compared in the methods that have both. The methods disagree on it if two put it in opposite orders, each by more than any stated margin, and it's otherwise too close to tell if one is within that margin. Signs are counted likewise. A percentage is null where the mean size is within the margin. Agreement between methods doesn't show that they're right.", "quantities": [{"quantity": "the least kick that takes it off, in eV", "methods_and_checks": ["Molecular dynamics in r²SCAN in VASP, on few k-points, with each threshold found to within 3%. Where surfaces are compared, each has one site, chosen for its few bonds to the host, and beside a foreign atom if any is. It needn't be the easiest site. A group's atoms all get the same velocity, and the threshold for a recoil of just one of them could be quite different. A sample was searched again in other functionals. Three thresholds in r²SCAN were checked against electron-beam damage. A threshold's largest part is the energy to free an atom, which was checked by 24 elements' cohesive energies, without zero-point or spin–orbit terms. In r²SCAN those are a mean of 0.36 eV (6%) off, and the differences between elements 0.51 eV (25%), of which 94% have the right sign. The three thresholds meet the marks that were set beforehand, and those differences miss theirs, of 20%. Neither check has a surface of this sort, so it's unchecked."], "members": [{"member": "none: In from atom 62, with 4 bonds to O", "note": "It probably has to squeeze past another atom.", "r²SCAN": 13.8}, {"member": "1 in the cell, or 0.9 per nm²: In from atom 70, with 4 bonds to F and O", "r²SCAN": 13.3}, {"member": "9 in the cell, or 7.7 per nm²: In from atom 68, with 6 bonds to F and O", "note": "InF₃ leaves. Its own record lists doubts.", "r²SCAN": 8.49}]}, {"quantity": "the frozen removal energy, in eV", "methods_and_checks": ["In VASP, on few k-points. The energy to take the kicked atoms far away with every atom frozen, theirs and the slab's, as single points on the r²SCAN structure. The slab and the free atoms are each neutral, and each the lowest that a few starting spins led to. The other methods start from r²SCAN's electronic states, and only rVV10 has long-range dispersion. Nothing relaxes, so it's more than a desorption energy. It can't be measured."], "members": [{"member": "none: In from atom 62, with 4 bonds to O", "r²SCAN": 10.32, "r²SCAN+rVV10": 10.56, "PBEsol": 10.94, "RPBE": 9.07, "HSE06": 10.08}, {"member": "1 in the cell, or 0.9 per nm²: In from atom 70, with 4 bonds to F and O", "r²SCAN": 10.51, "r²SCAN+rVV10": 10.76, "PBEsol": 10.76, "RPBE": 8.94, "HSE06": 10.47}, {"member": "9 in the cell, or 7.7 per nm²: In from atom 68, with 6 bonds to F and O", "note": "Its own record lists doubts.", "r²SCAN": 14.11, "r²SCAN+rVV10": 14.4, "PBEsol": 13.61, "RPBE": 11.73, "HSE06": 14.31}], "agreement": {"margin": 0.1, "all methods": {"on_each_member's_sign": {"agree": 3, "disagree": 0}, "on_each_pair's_order": {"agree": 2, "disagree": 1}}, "r²SCAN+rVV10 against r²SCAN": {"on_each_member's_sign": {"agree": 3, "disagree": 0}, "on_each_pair's_order": {"agree": 3, "disagree": 0}, "mean_difference": 0.26, "mean_absolute_difference_as_percent_of_the_mean_size": 2.2, "mean_absolute_difference_in_changes_between_members_as_percent_of_their_mean_size": 1.3}, "PBEsol against r²SCAN": {"on_each_member's_sign": {"agree": 3, "disagree": 0}, "on_each_pair's_order": {"agree": 2, "disagree": 1}, "mean_difference": 0.123, "mean_absolute_difference_as_percent_of_the_mean_size": 3.9, "mean_absolute_difference_in_changes_between_members_as_percent_of_their_mean_size": 29.6}, "RPBE against r²SCAN": {"on_each_member's_sign": {"agree": 3, "disagree": 0}, "on_each_pair's_order": {"agree": 2, "disagree": 1}, "mean_difference": -1.73, "mean_absolute_difference_as_percent_of_the_mean_size": 14.9, "mean_absolute_difference_in_changes_between_members_as_percent_of_their_mean_size": 29.8}, "HSE06 against r²SCAN": {"on_each_member's_sign": {"agree": 3, "disagree": 0}, "on_each_pair's_order": {"agree": 3, "disagree": 0}, "mean_difference": -0.0267, "mean_absolute_difference_as_percent_of_the_mean_size": 1.4, "mean_absolute_difference_in_changes_between_members_as_percent_of_their_mean_size": 11.6}}}]}